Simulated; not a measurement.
{"formula": "Ta5Mn4Fe", "space_group": "P4/mmm", "property": "magnetic moments under pressure", "method": {"name": "r²SCAN, from cells of slightly less and more volume with the shape and atoms relaxed, at 0 K", "program": "dft", "known_error": "In our tests of r²SCAN on three strongly magnetic metals, the net moment's fall with pressure was within 12% of the measured one in two of them, but three times too small in YFe₂, and in 29 crystals whose d ln m/d ln V was 1 or more, another meta-GGA found no magnetic order in half, and typically differed by a factor of two in the rest."}, "notes": ["The values leave out spin–orbit coupling.", "The remaining notes are on the crystal's structure and ground state.", "r²SCAN puts the magnetic metals Cr, Fe and Co too low in energy beside many of their compounds, so one that has been made can seem unstable, most of all where that element is among its competing phases.", "r²SCAN can give a metal moments that are too large, or that the real one lacks, and can choose the wrong order."], "caution": "The crystal's structure or ground state is in some doubt; see the notes after the results.", "structure": {"cell": {"a": 3.049, "c": 15.209}, "sites": [["Ta", "1a", 0, 0, 0], ["Ta", "2g", 0, 0, 0.1999], ["Ta", "2g", 0, 0, 0.3995], ["Mn", "2h", 0.5, 0.5, 0.1001], ["Mn", "2h", 0.5, 0.5, 0.3003], ["Fe", "1d", 0.5, 0.5, 0.5]], "relaxed_in": "r²SCAN", "starting_structure": "a calculated one from the Alexandria database"}, "values": {"log_moment_slope_with_log_volume": 2.5, "hydrostatic_bulk_modulus_GPa": 245}, "ground_state": {"method": "r²SCAN", "program": "dft", "energy_above_hull_meV_per_atom": 16, "magnetic_order": "ferromagnetic", "kind_of_order_is_decided_in_this_method": false}, "notes_on_the_results": {"notes": ["With 2% less and more volume (steps of 0.02 in ln V), and the shape and atoms relaxed, in the same magnetic order, the pressure changes by +5.11 and −4.70 GPa, which is a bulk modulus of 245 GPa. Each 1% of volume changes a by 0.33% and c by 0.35%.", "The integral of the spin density's size, which is 0.22 μB per atom, changes by −4.85% when squeezed and by +5.13% when stretched, so d ln m/d ln V is 2.50. The net moment changes by −0.028 and +0.029 μB per formula unit.", "The remaining notes are on the crystal's structure and ground state.", "The magnetic order is undecided, since the lowest states are too close to rank with confidence."]}, "run_times": {"this_property": ["r²SCAN relaxation in a fixed cell, 5 runs (10 atoms, 676 k-points, spin-polarised): from 26 s (2 steps) to 35 s (3 steps) on 16 vCPUs (AMD EPYC), summing to 2.5 min."]}}